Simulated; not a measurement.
{"formula": "Li2CdPb", "space_group": "F-43m", "property": "electron–phonon coupling and superconductivity", "method": {"name": "An attempt at harmonic phonons and their coupling to the electrons by linear response in r²SCAN, without spin–orbit coupling", "program": "dft", "known_error": "In our tests, several metals that have been made had an imaginary phonon in PBEsol, and of the 48 that didn't, three had one in r²SCAN."}, "values": {"electron_phonon_coupling_lambda": null, "superconducting_temperature_K": null}, "structure": {"cell": {"a": 6.917}, "sites": [["Li", "4a", 0, 0, 0], ["Li", "4c", 0.25, 0.25, 0.25], ["Cd", "4b", 0.5, 0.5, 0.5], ["Pb", "4d", 0.75, 0.75, 0.75]], "relaxed_in": "r²SCAN", "starting_structure": "a calculated one from the Materials Project"}, "ground_state": {"method": "r²SCAN", "program": "dft", "energy_above_hull_meV_per_atom": 11, "magnetic_order": "none"}, "notes_on_the_results": {"notes": ["No value is given. In r²SCAN it has an imaginary harmonic phonon, of 2.4i meV at q = (1, 0, 0) in the reciprocal axes of the cell that is given, but the energy's curvature along that mode is only −0.081 eV/Å². That is small enough to be an error of the meshes or the functional. Over the two modes of that frequency, Li has 65% of the atoms' mean square displacement, Cd 20% and Pb 15%. Of the mean square motion between Li and its nearest neighbours (Pb, Li and Cd), 1% is along the bonds and the rest across them. There were 2 runs, in which the phonons' mesh, the k-points and the Fermi surface's mesh stood for supercells of the following widths. At 12, 36 and 96 Å, a calculated phonon was imaginary, at 2.5i meV. At 12, 48 and 96 Å, a calculated phonon was imaginary, at 2.4i meV. Spin–orbit coupling is left out, which may matter with Pb."]}, "run_times": {"this_property": ["r²SCAN single point (4 atoms, 5×5×5 k-mesh): 5 s on 4 vCPUs (Intel Xeon).", "r²SCAN relaxation, 2 runs (4 atoms, 4 steps): 8 s (8×8×8 k-mesh) and 20 s (14×14×14 k-mesh) on 4 vCPUs (Intel Xeon).", "r²SCAN DFPT electron–phonon coupling with its ground state, Boltzmann resistivity and Eliashberg equations, stopped early after an imaginary phonon (4 atoms, 432 k-points, 16-point q-mesh): 62 s on 16 vCPUs (Intel Xeon).", "r²SCAN DFPT electron–phonon coupling with its ground state, Boltzmann resistivity and Eliashberg equations, completed despite an imaginary phonon (4 atoms, 1,024 k-points, 16-point q-mesh, 8,192-point fine k- and q-mesh): 3.3 min on 16 vCPUs (AMD EPYC).", "Together these used 72 vCPU-minutes."]}}